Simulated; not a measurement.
{"formula": "Zn4Se3S", "space_group": "P-43m", "property": "vacancy", "of": {"defect": "Zn vacancy", "charge": 0}, "method": {"name": "r²SCAN supercell, relaxed in a fixed cell", "program": "dft", "known_error": "In 25 pure metals the vacancy's energy was 0.3 eV from the measured one on average and up to 1.1 eV off, and five vacancies other than O's in compounds with a gap were 0.2 to 1.1 eV too low; no alloy or metallic compound was checked, and of magnetic compounds only two oxides, whose O vacancies were 0.3 and 0.9 eV too high."}, "notes": ["It is in a supercell of 64 atoms that repeats every 11.2 Å.", "In the compound the chemical potential of Zn is at most its element's, and wherever it is lower, the vacancy costs less by as much.", "A hybrid might put the form with bonded anions lowest, since a functional without exact exchange favours holes that are spread out. HSE with 34.5% exact exchange and spin–orbit coupling puts the Te–Te pair of CdTe's Cd vacancy 0.52 eV under the tetrahedral form (Kavanagh et al., arXiv:2103.00984).", "This functional tends to spread holes that may really be localised, with a distortion and a deep level, and no starting structure was made to localise a single one.", "Only the neutral defect was calculated, though in a crystal with a gap a charged one may cost less.", "The remaining notes are on the crystal's structure and ground state.", "The gap in r²SCAN is typically 20 to 30% too narrow, by our tests."], "caution": "Some of these results are doubtful; see the notes after them.", "structure": {"cell": {"a": 5.597}, "sites": [["Zn", "4e", 0.2436, 0.2436, 0.2436], ["Se", "3c", 0, 0.5, 0.5], ["S", "1a", 0, 0, 0]], "relaxed_in": "r²SCAN", "starting_structure": "an ordered model of a disordered alloy, made by putting other elements into a structure from the Materials Project or the Crystallography Open Database and relaxing it with the learned potential PET-OMat"}, "values": {"formation_energy_with_its_atom_put_in_its_element_eV": 3.87, "the_same_with_no_atom_moved_eV": 4.05, "element_as": "hcp Zn (space group P6_3/mmc)", "change_of_net_moment_muB": null}, "ground_state": {"method": "r²SCAN", "program": "dft", "energy_above_hull_meV_per_atom": 7, "magnetic_order": "none"}, "notes_on_the_results": {"notes": ["The energy with no atom moved is rough, since it adds the gain by relaxing as found on the relaxation's coarser k-points.", "Relaxing moves the nearest atoms: 1 S by under 0.01 Å; 3 Se by 0.12 Å inwards.", "It has a moment of 1.00 μB. This cell's electrons don't divide between the spins in whole numbers, as a lone defect's would, so its moment is unsure. The crystal's gap in r²SCAN is 2.01 eV, and the vacancy leaves 2.0 holes in the valence band or near it.", "The final run's finer k-points raised the vacancy's energy by 0.12 eV, which is included. A learned potential (PET-OMat) gave DFT its first guess, and found no other low minimum by pushing the atoms around this vacancy. Two further starting structures for DFT had a new bond between two of the vacancy's anions. Those gave no clearly lower form. Also relaxed: the same site from a starting structure with bonded anions, 0.28 eV higher (its largest move is Se's 0.76 Å and its shortest new contact is Se–Se at 2.44 Å); the same site from a starting structure with bonded anions, 0.59 eV higher (its largest move is Se's 0.88 Å and its shortest new contact is S–Se at 2.29 Å)."]}, "run_times": {"this_property": ["The learned potential PET-OMat, relaxations of a supercell with a vacancy (63 atoms, 1 defect position): 32 s on 16 vCPUs (AMD EPYC).", "r²SCAN relaxation in a fixed cell, 5 runs (4 k-points): from 16 s (64 atoms, 4 steps) to 41 s (63 atoms, 6 steps) on 16 vCPUs (AMD EPYC), summing to 2.2 min.", "r²SCAN single point, 8 runs (63 atoms, spin-polarised): from 22 s (4 k-points) to 74 s (3×3×3 k-mesh) on 16 vCPUs (AMD EPYC), summing to 4.7 min.", "r²SCAN single point, 2 runs (8 atoms): 4 s (32 k-points) and 11 s (6×6×6 k-mesh) on 4 vCPUs (AMD EPYC).", "Together these used 2.0 vCPU-hours.", "Its runs, timed or not, include those on the perfect crystal, but not any shared ones behind its element's energy."]}}